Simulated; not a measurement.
{"formula": "C3H5CuN4S", "space_group": "P2_1/c", "property": "spin–orbit splittings at the band edges", "method": {"name": "r²SCAN with spin–orbit coupling", "program": "dft", "known_error": "In our tests on 11 semiconductors with no atom heavier than tellurium, r²SCAN's split-off energies were typically 5% under the measured ones (in Carrier and Wei, arXiv:cond-mat/0403409), while its gaps are usually too narrow, and its spin splittings have had only one test against measurement (Sakano et al., arXiv:1205.3005)."}, "notes": ["The bands, and so the gap, were made self-consistent with spin–orbit coupling, with no atom moved.", "The crystal has an inversion, which with time reversal keeps every level twofold, so no band's spins are split.", "Coordinates of k are in the reciprocal axes of the conventional cell.", "The remaining notes are on the crystal's structure and ground state.", "r²SCAN+rVV10 puts Cu's and Ag's filled d levels too high, so such a compound's gap is typically 0.6 to 1.1 eV too narrow, and can close."], "structure": {"cell": {"a": 8.623, "b": 6.416, "c": 10.686, "beta": 106.98}, "sites": [["Cu", "4e", 0.008, 0.0877, 0.3465], ["C", "4e", 0.1744, 0.0091, 0.1435], ["C", "4e", 0.3543, 0.6819, 0.1021], ["C", "4e", 0.4837, 0.2096, 0.8731], ["N", "4e", 0.0582, 0.1956, 0.6192], ["N", "4e", 0.0965, 0.1416, 0.2013], ["N", "4e", 0.111, 0.233, 0.5169], ["N", "4e", 0.1853, 0.0818, 0.0296], ["H", "4e", 0.2755, 0.7051, 0.0027], ["H", "4e", 0.3684, 0.5147, 0.12], ["H", "4e", 0.408, 0.2376, 0.7733], ["H", "4e", 0.4186, 0.2308, 0.4393], ["H", "4e", 0.5012, 0.542, 0.6108], ["S", "4e", 0.2419, 0.7323, 0.7134]], "relaxed_in": "r²SCAN+rVV10", "starting_structure": "a measured one from the Crystallography Open Database"}, "values": {"r²SCAN_gap_without_the_coupling_eV": 2.59, "r²SCAN_gap_with_the_coupling_eV": 2.58, "valence_top_at": "zone-boundary point k = (0.5, 0, 0)", "conduction_bottom_at": "near k = (0.5, 0, −0.42)", "valence_spin_splitting_meV": 0, "valence_spin_splitting_coefficient_α_eV_Å": 0, "conduction_spin_splitting_meV": 0, "conduction_spin_splitting_coefficient_α_eV_Å": 0}, "ground_state": {"method": "r²SCAN+rVV10", "program": "dft", "energy_above_hull_meV_per_atom": 279, "magnetic_order": "none"}, "notes_on_the_results": {"notes": ["Without the coupling, neither edge is a threefold level that lies clear of the other bands, so no split-off energy is given."]}, "run_times": {"this_property": ["r²SCAN single point, 2 runs (56 atoms): 7 s (18 k-points) and 11 s (72 k-points) on 16 vCPUs (AMD EPYC).", "r²SCAN single point with band energies, 2 runs (56 atoms, 18 k-points): 18 s (bands at 38 k-points) and 23 s (bands at 61 k-points) on 16 vCPUs (AMD EPYC).", "r²SCAN+SOC single point with band energies (56 atoms, 18 k-points, with a search for the band edges over many further k-points): 33 s on 16 vCPUs (AMD EPYC).", "Together these used 25 vCPU-minutes."]}}